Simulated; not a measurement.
{"formula": "Cs3(SeO4)2", "space_group": "C2", "property": "band gap", "method": {"name": "HSE06, without phonons or spin–orbit coupling", "program": "dft", "known_error": "We have no test on such magnets, and in our tests on 44 magnetic insulators of 3d metals HSE06 missed the measured gap by 0.7 eV on average."}, "notes": ["Coordinates of k are in the reciprocal axes of the conventional cell.", "The remaining notes are on the crystal's structure and ground state.", "r²SCAN can choose the wrong magnetic order, or give one to a crystal that really has none."], "caution": "The crystal's structure or ground state is in some doubt; see the notes after the results.", "structure": {"cell": {"a": 11.212, "b": 6.464, "c": 8.25, "beta": 114.78}, "sites": [["Cs", "2a", 0, 0, 0], ["Cs", "4c", 0.2188, 0.9872, 0.6299], ["Se", "4c", 0.0986, 0.4901, 0.7576], ["O", "4c", 0.0102, 0.7013, 0.7105], ["O", "4c", -0.0022, 0.2886, 0.3584], ["O", "4c", 0.146, 0.4173, 0.9654], ["O", "4c", 0.2224, 0.5076, 0.7023]], "relaxed_in": "r²SCAN", "starting_structure": "a calculated one from the Materials Project"}, "values": {"band_gap_eV": 2.16, "gap_type": "direct", "valence_top_at": "zone-boundary point k = (1, 0, −0.5)", "conduction_bottom_at": "zone-boundary point k = (1, 0, −0.5)", "least_direct_gap_eV": 2.16, "sizes_of_the_largest_moments_within_atomic_spheres_μB": {"O": 0.39}}, "ground_state": {"method": "r²SCAN", "program": "dft", "energy_above_hull_meV_per_atom": 72, "band_gap_eV": 1.14, "magnetic_order": "ferromagnetic", "kind_of_order_is_decided_in_this_method": false}, "notes_on_the_results": {"notes": ["Both edges belong to the minority spin.", "The valence bands are as high at the zone-boundary point k = (0, 0, 0.5), to within 0.01 eV.", "The remaining notes are on the crystal's structure and ground state.", "The crystal's relaxation moved far from the starting structure.", "Another structure of this formula, one from the Materials Project in space group C2/m, lies 7 meV per atom below the crystal.", "The magnetic order is undecided, since the lowest states are too close to rank with confidence."]}, "run_times": {"this_property": ["HSE06 single point with band energies (13 atoms, 30 k-points, bands at 5 k-points, spin-polarised): 2.3 min on 16 vCPUs (Intel Xeon)."]}}